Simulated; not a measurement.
{"formula": "MgAu4", "space_group": "I4/m", "property": "Mössbauer parameters", "of": {"nucleus": "197Au"}, "method": {"name": "r²SCAN", "program": "dft", "known_error": "Those of linear gold(I) were 11 to 38% too small, and those of square-planar gold(III) up to 1.9 mm/s off, most of all where the measured one is near zero."}, "notes": ["Spin–orbit coupling is left out, which can move the gradients at and beside Au. In our tests it moved some heavy elements' by next to nothing, and Bi's in Bi₂Se₃ by over half.", "Where the asymmetry is near 1, the signs and Vzz's axis say little."], "structure": {"cell": {"a": 6.511, "c": 4.098}, "sites": [["Mg", "2a", 0, 0, 0], ["Au", "8h", 0.2025, 0.3979, 0]], "relaxed_in": "r²SCAN", "starting_structure": "a calculated one from the Alexandria database"}, "values": {"sites": {"Au": {"isomer_shift_mm_per_s": null, "quadrupole_splitting_mm_per_s": -0.66, "Vzz_1e21_V_per_m2": -5.53, "asymmetry": 0.91, "Vzz_axis": "at right angles to c"}}}, "ground_state": {"method": "r²SCAN", "program": "dft", "energy_above_hull_meV_per_atom": 4, "magnetic_order": "none"}, "notes_on_the_results": {"notes": ["The parameters are for atoms at rest. Velocities are for the γ ray of 77.3 keV. The splitting has the sign of eQVzz, for the ground level's tabulated quadrupole moment Q of +547 mb (Stone, IAEA, INDC(NDS)-0833, 2021).", "At Au the isomer shift comes out as +0.81 mm/s.", "By Löwdin's projections in the DFT code, Au's d orbitals hold 9.79 electrons, and dxy + dx²−y² − (dxz + dyz)/2 − dz² is +0.01, with z along the axis of Vzz. These counts move charge from anions to cations, so they compare only between sites with like neighbours, and to about 0.03 electron. A positive imbalance makes Vzz more positive, but uneven p orbitals, which aren't counted, often outweigh it.", "The isomer shift is against a source in Pt, from the density at the nucleus by a straight line that is fitted to the measured shifts of 12 sites. It misses those by nearly a fifth of their range, so the shift isn't given as a value."]}, "run_times": {"this_property": ["r²SCAN single point with electric field gradients (5 atoms, 4,860 k-points): 98 s on 4 vCPUs (Intel Xeon).", "r²SCAN single point with electric field gradients on a coarser k-mesh as a check (5 atoms, 2,592 k-points): 21 s on 4 vCPUs (Intel Xeon).", "r²SCAN single point (5 atoms, 1,215 k-points): 22 s on 4 vCPUs (AMD EPYC).", "Together these used 9.4 vCPU-minutes."]}}